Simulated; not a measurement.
{"formula": "Pt6Zn5Al", "space_group": "Immm", "property": "orbital make-up of the electronic states", "method": {"name": "r²SCAN, with Löwdin's projections of the states", "program": "our DFT code", "known_error": "In our tests on 61 crystals, our DFT code and VASP agreed within 0.05 eV on a centre and 1 point on a share nine times in ten, but another choice of orbitals often changes a share by 10 to 60% of itself, and typically moves a centre by 0.1 eV, or by 0.3 for an early metal's d and 0.7 for a metal's p."}, "notes": ["Our DFT code projects the states on free atoms' orbitals, made orthogonal by Löwdin's method, and our own script averages over energy, so counts and shares are approximate.", "A shell's centre is the mean energy of the middle 80% of its filled states, over all its element's atoms, and its marks are the means around their 10% and 90% points. Its count includes its share of the bonds, so a formally empty shell has one too.", "In our tests against measurement (in arXiv:1505.05245 and arXiv:2007.11150), r²SCAN put the d states of Zn and Cd 1.6 to 3.2 eV too high.", "Energies are from the Fermi level, and states are counted down to −12 eV, or −17 for Zn 3d and Al 3p. A shell may have gaps between its marks, so its centre is a mean and needn't be a level. Weight in a distant band can pull a mark far out, and the centre too.", "Densities of states are of both spins, and are converged to about 5%, except beside narrow peaks and in dips. Those at the Fermi level are averaged over about 0.1 eV, so beside a steep edge they take in its tail.", "These states are calculated without spin–orbit coupling, which would split Pt 5d."], "caution": "Some of these results are doubtful; see the notes after them.", "values": {"filled_shells": {"Pt 5d": {"electrons_per_atom": 9.3, "centre_eV": -3.69, "lower_mark_eV": -6.4, "upper_mark_eV": -1.9}, "Zn 3d": {"electrons_per_atom": 10.0, "centre_eV": -7.59, "lower_mark_eV": -8.1, "upper_mark_eV": -6.4}, "Al 3p": {"electrons_per_atom": 2.5, "centre_eV": -5.0, "lower_mark_eV": -8.5, "upper_mark_eV": -1.1}}, "states_at_the_fermi_level_per_eV_per_atom": 0.18, "mean_states_per_eV_per_atom_in_ranges_from_the_fermi_level": {"−1.5 to 0 eV": 0.26, "−0.3 to 0 eV": 0.2, "0 to 0.3 eV": 0.17, "0 to 1.5 eV": 0.28}, "shares_at_the_fermi_level_percent": {"Pt 5d": 35, "Al 3p": 11, "Zn 3d": 2, "the rest": 53}, "states_at_the_fermi_level_per_eV_per_atom_of_its_element": {"Pt 5d": 0.12, "Zn 3d": 0.007, "Al 3p": 0.23}}, "structure": {"cell": {"a": 4.034, "b": 6.974, "c": 12.083}, "sites": [["Pt", "4g", 0, 0.2616, 0], ["Pt", "8l", 0, 0.2445, 0.3346], ["Zn", "2b", 0, 0.5, 0.5], ["Zn", "4i", 0, 0, 0.163], ["Zn", "4j", 0.5, 0, 0.3276], ["Al", "2c", 0.5, 0.5, 0]], "relaxed_in": "r²SCAN", "starting_structure": "a calculated one from the Alexandria database"}, "ground_state": {"method": "r²SCAN", "program": "our DFT code", "energy_above_hull_meV_per_atom": 0, "magnetic_order": "none"}, "notes_on_the_results": {"notes": ["Within 1.5 eV of the Fermi level the density of states, per eV and atom and averaged over about 0.1 eV, is highest (0.52) at the lower end of that range. Within 1.5 eV of the Fermi level it is lowest (0.17) at +0.10 eV.", "The rest of the states lies in shells that aren't named, such as most elements' outer s, or in no orbital, as between the atoms. At the Fermi level it is so large that the named shells are a poor description. Most metals' empty p shells aren't projected on, so their neighbours' counts and shares take in part of that weight."]}, "run_times": {"this_property": ["Our DFT code, r²SCAN single point with density of states (12 atoms, 9×9×9 k-mesh, 17×17×17 k-mesh for the density of states): 71 s on 16 vCPUs (Intel Xeon)."]}}